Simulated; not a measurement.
{"formula": "BaYMg2Au4", "space_group": "R-3m", "property": "electric field gradients and quadrupole couplings", "method": {"name": "r²SCAN", "program": "dft", "known_error": "These runs use's own PAW data, which differ from the ground state's."}, "notes": ["The gradients are for atoms at rest. Vzz is the tensor's principal value of largest size. A coupling is the size of eQVzz/h, for the isotope's tabulated quadrupole moment Q (Stone, IAEA, INDC(NDS)-0833, 2021). A site's number counts its element's sites in the structure's order.", "Spin–orbit coupling is left out, which can move the gradients at and beside Au. In our tests it moved some heavy elements' by next to nothing, and Bi's in Bi₂Se₃ by over half."], "caution": "Some of these results are doubtful; see the notes after them.", "structure": {"cell": {"a": 4.695, "c": 30.102}, "sites": [["Ba", "3a", 0, 0, 0], ["Y", "3b", 0, 0, 0.5], ["Mg", "6c", 0, 0, 0.2388], ["Au", "6c", 0, 0, 0.1168], ["Au", "6c", 0, 0, 0.4036]], "relaxed_in": "r²SCAN", "starting_structure": "a calculated one from the Alexandria database"}, "values": {"sites": {"Ba": {"Vzz_1e21_V_per_m2": -9.0, "asymmetry": 0.0, "isotope": "137Ba", "quadrupole_coupling_size_MHz": 51.4, "highest_NQR_line_MHz": 25.7}, "Y": {"Vzz_1e21_V_per_m2": -3.13, "asymmetry": 0.0}, "Mg": {"Vzz_1e21_V_per_m2": 2.42, "asymmetry": 0.0, "isotope": "25Mg", "quadrupole_coupling_size_MHz": 11.7, "highest_NQR_line_MHz": 3.5}, "Au1": {"Vzz_1e21_V_per_m2": 15.0, "asymmetry": 0.0, "Vzz_axis": "along c", "isotope": "197Au", "quadrupole_coupling_size_MHz": 198, "highest_NQR_line_MHz": 98.9}, "Au2": {"Vzz_1e21_V_per_m2": 25.3, "asymmetry": 0.0, "Vzz_axis": "along c (towards a neighbouring Y)", "isotope": "197Au", "quadrupole_coupling_size_MHz": 335, "highest_NQR_line_MHz": 167}}}, "ground_state": {"method": "r²SCAN", "program": "dft", "energy_above_hull_meV_per_atom": 49, "magnetic_order": "none"}, "notes_on_the_results": {"notes": ["By Löwdin's projections in the DFT code, Au1's d orbitals hold 9.73 electrons, and dxy + dx²−y² − (dxz + dyz)/2 − dz² is −0.02, with z along the axis of Vzz; Au2's d orbitals hold 9.74 electrons, and dxy + dx²−y² − (dxz + dyz)/2 − dz² is +0.03, with z along the axis of Vzz. These counts move charge from anions to cations, so they compare only between sites with like neighbours, and to about 0.03 electron. A positive imbalance makes Vzz more positive, but uneven p orbitals, which aren't counted, often outweigh it.", "The gradient at Au1 and Au2 is less sure than the known error says. Those of linear gold(I) were 11 to 38% too small, and those of square-planar gold(III) up to 1.9 mm/s off, most of all where the measured one is near zero.", "At Ba, Y and Mg, a coarser mesh of k-points may change the gradient by up to a quarter, or by 0.04 × 10²¹ V/m² where it is small."]}, "run_times": {"this_property": ["r²SCAN single point with electric field gradients (8 atoms, 2,700 k-points): 80 s on 4 vCPUs (Intel Xeon).", "r²SCAN single point with electric field gradients on a coarser k-mesh as a check (8 atoms, 1,323 k-points): 93 s on 4 vCPUs (Intel Xeon).", "r²SCAN single point (8 atoms, 578 k-points): 26 s on 4 vCPUs (AMD EPYC).", "Together these used 13 vCPU-minutes."]}}